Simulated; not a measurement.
{"formula": "Ba2MnZrTe5", "space_group": "Cmc2_1", "property": "altermagnetism and spin splitting", "method": {"name": "r²SCAN+rVV10", "program": "dft", "known_error": "Its classing of a given order agreed with a second analysis for all 137 antiferromagnets in our tests, so it is as sure as the calculated order and structure."}, "notes": ["The values leave out spin–orbit coupling.", "The remaining notes are on the crystal's structure and ground state.", "The ground state's band edges weren't searched for again with spin–orbit coupling, so its gap with that may be too wide. The ground state's two gaps alone don't show whether spin–orbit coupling has inverted the bands.", "Without a U, the gap in r²SCAN+rVV10 of a compound with moments on an open d shell can be several times too narrow.", "With spin–orbit coupling a gap in r²SCAN+rVV10 is usually too narrow, unless the bands are inverted, so it needn't be nearer the real one than the gap without.", "r²SCAN+rVV10 can choose the wrong magnetic order, or give one to a crystal that really has none."], "caution": "The crystal's structure or ground state is in some doubt; see the notes after the results.", "values": {"is_altermagnet": false, "largest_spin_moment_within_a_sphere_μB": 4.23, "best_other_order_less_best_altermagnet_meV_per_magnetic_atom": -22}, "structure": {"cell": {"a": 4.458, "b": 19.893, "c": 13.896}, "sites": [["Ba", "4a", 0, 0.1243, 0], ["Ba", "4a", 0, 0.1151, 0.3728], ["Mn", "4a", 0, 0.4334, 0.1228], ["Zr", "4a", 0, 0.2033, 0.704], ["Te", "4a", 0, 0.057, 0.7318], ["Te", "4a", 0, 0.3024, 0.0565], ["Te", "4a", 0, 0.2897, 0.3422], ["Te", "4a", 0, 0.3475, 0.6891], ["Te", "4a", 0, 0.4998, 0.9579]], "relaxed_in": "r²SCAN+rVV10", "starting_structure": "a calculated one from the Alexandria database"}, "ground_state": {"method": "r²SCAN+rVV10", "program": "dft", "energy_above_hull_meV_per_atom": 32, "magnetic_order": "antiferromagnetic"}, "notes_on_the_results": {"notes": ["In the calculated order, spins are opposed in all of the Mn–Mn pairs at 4.46 Å. The real crystal's pattern can be another.", "It isn't an altermagnet, since a translation takes one spin's atoms to the other's, which makes the two spins' bands the same at every k-point. Of the orders that were searched, the best altermagnet lies 22 meV per Mn higher. That compares the best order of each sort on the structure and k-points of the search's rougher runs, and so leaves out what each gains by relaxing.", "The remaining notes are on the crystal's structure and ground state.", "The crystal's relaxation moved far from the starting structure."]}}